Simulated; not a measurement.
{"formula": "Au3InSb2", "space_group": "I4/mmm", "property": "relaxed structure and formation energy", "method": {"name": "r²SCAN", "program": "dft", "known_error": "On compounds other than oxides and halides in our tests, it missed measured formation enthalpies by 0.06 eV per atom and volumes by 1.6% on average. Its competing phases and elements may have used any of our builds. Put on one zero, their energies agreed within 0.13 meV per atom in nine of ten, but about one magnetic run in fifty ended in another state."}, "notes": ["A learned potential took the relaxation's first steps, and DFT finished it. No distortion of lower symmetry was looked for, except any that an order of spins or orbitals brings, so the crystal may be unstable against one.", "The values with spin–orbit coupling rest on a further run, with no atom moved. All the others leave it out.", "The hull is built from a list of measured and predicted phases of these elements, in the same method. Most of those were relaxed by a learned potential and then loosely by DFT, which in a few left the potential's cell as it was.", "In our tests the cohesive energies of 22 transition metals missed by 0.4 eV per atom on average, and a compound carries its elements' errors in proportion.", "The states at the Fermi level are averaged over about 0.1 eV.", "A label such as Au1 counts that element's sites, in the structure's order.", "The formation energy is relative to fcc Au, tetragonal In and rhombohedral Sb.", "Our list of phases has no other structure of this formula, so none was compared."], "structure": {"cell": {"a": 3.979, "c": 17.599}, "sites": [["Au", "2a", 0, 0, 0], ["Au", "4e", 0, 0, 0.3291], ["In", "2b", 0, 0, 0.5], ["Sb", "4e", 0, 0, 0.1555]], "relaxed_in": "r²SCAN", "before_relaxation": {"source": "a calculated one from the Alexandria database", "space_group": "I4/mmm", "cell": {"a": 4.002, "c": 17.857}, "sites": [["Au", "2a", 0, 0, 0], ["Au", "4e", 0, 0, 0.3253], ["In", "2b", 0, 0, 0.5], ["Sb", "4e", 0, 0, 0.1558]]}}, "values": {"formation_energy_eV_per_atom": -0.096, "energy_above_hull_meV_per_atom": 30, "cohesive_energy_eV_per_atom": 3.06, "band_gap_eV": 0.0, "states_at_fermi_level_per_eV_per_atom": 0.38, "unenhanced_sommerfeld_coefficient_mJ_per_K2_per_mol_of_atoms": 0.9, "density_g_per_cm3": 11.32, "volume_Å3_per_atom": 23.21, "magnetic_order": "none", "formation_energy_with_spin_orbit_eV_per_atom": -0.095, "band_gap_with_spin_orbit_eV": 0.0, "states_at_fermi_level_with_spin_orbit_per_eV_per_atom": 0.39, "dimensions_of_bonding": 3, "is_polar": false, "nearest_neighbours_Å": {"Au–Sb": 2.74, "Au–In": 2.81}, "neighbours": {"Au1": "2 Sb at 2.74 Å and 4 In at 2.81 Å", "Au2": "5 Sb (4 at 2.83 and 1 at 3.05 Å) and 1 In at 3.01 Å", "In": "6 Au (4 at 2.81 and 2 at 3.01 Å) [octahedron]", "Sb": "6 Au (1 at 2.74, 4 at 2.83 and 1 at 3.05 Å) [octahedron, uneven bonds, angles 84 to 96°]"}, "shortest_distances_of_other_pairs_Å": {"In–Sb": 3.92, "Au–Au": 3.96, "In–In": 3.98, "Sb–Sb": 3.98}, "lowest_mixture_of_other_formulas": [{"formula": "Au2InSb", "space_group": "P-6m2", "share_of_atoms": 0.667, "formation_energy_eV_per_atom": -0.167, "structure_is_by_analogy": true}, {"formula": "AuSb2", "space_group": "Pa-3", "share_of_atoms": 0.25, "formation_energy_eV_per_atom": -0.059, "structure_is_from": "the Materials Project"}, {"formula": "Au", "share_of_atoms": 0.083}], "energy_above_that_mixture_meV_per_atom": 30}, "notes_on_the_results": {"notes": ["The relaxed crystal is itself among the listed phases, one from Alexandria.", "No lower state came from starting with parallel spins."]}, "run_times": {"relaxation_and_ground_state": ["The learned potential PET-MAD, first guess at the structure, which DFT may not use (6 atoms): 19 s on 4 vCPUs (Intel Xeon).", "r²SCAN single point, 5 runs (6 atoms): from 3 s (243 k-points, light settings) to 9 s (243 k-points, spin-polarised, light settings) on 4 vCPUs, summing to 31 s.", "r²SCAN relaxation, 2 runs (6 atoms): 10 s (243 k-points, 5 steps) and 18 s (675 k-points, 6 steps) on 4 vCPUs (Intel Xeon 6975P-C).", "r²SCAN single point with band energies (6 atoms, 400 k-points, bands at 157 k-points): 14 s on 4 vCPUs (Intel Xeon 6975P-C).", "r²SCAN single point with density of states (6 atoms, 144 k-points, 1,152-point k-mesh for the density of states): 30 s on 4 vCPUs (AMD EPYC 7R43).", "r²SCAN+SOC single point with density of states (6 atoms, 144 k-points, 1,152-point k-mesh for the density of states): 44 s on 4 vCPUs (Intel Xeon Platinum 8124M).", "Together these used 11 vCPU-minutes."]}}